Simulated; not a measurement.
{"formula": "AlPSe3S", "space_group": "P1", "property": "surface energy and band edges", "of": {"face": "(1 -1 1)", "terminations": ["AlP, with Se at 0.64 Å beneath it as cut", "2 Se, with S at 0.10 Å beneath it as cut"]}, "method": {"name": "r²SCAN+rVV10 on a slab", "program": "dft"}, "notes": ["The cut breaks 2.0 Al–S (2.28 Å) and 2.0 P–Se (2.21 Å) bonds per nm², for the two new faces together.", "The slab's two sides differ, so its energy and stress are their means, and any pair of numbers is in the order of the terminations.", "The slab is bare and stoichiometric. A learned potential (PET-OMat) chose its cut.", "The remaining notes are on the crystal's structure and ground state.", "The gap in r²SCAN+rVV10 is typically 20 to 30% too narrow, by our tests."], "caution": "Some of these results are doubtful; see the notes after them.", "values": {"mean_surface_energy_J_per_m2": null, "ionisation_energy_eV": null, "electron_affinity_eV": null}, "structure": {"cell": {"a": 5.7, "b": 5.774, "c": 6.051, "alpha": 61.62, "beta": 62.75, "gamma": 89.98}, "sites": [["Al", "1a", 0, 0, 0], ["P", "1a", 0.7588, 0.2481, 0.5092], ["Se", "1a", 0.1212, 0.1493, 0.2516], ["Se", "1a", 0.4078, 0.8826, 0.7619], ["Se", "1a", 0.6384, 0.5944, 0.2527], ["S", "1a", 0.8559, 0.345, 0.7494]], "relaxed_in": "r²SCAN+rVV10", "starting_structure": "a calculated one from the Open Quantum Materials Database", "slab": {"atoms": 42, "thickness_A": 21.1, "surface_cell": {"a": 6.12, "b": 8.11, "gamma": 89.9}}}, "ground_state": {"method": "r²SCAN+rVV10", "program": "dft", "energy_above_hull_meV_per_atom": 10, "magnetic_order": "none"}, "notes_on_the_results": {"notes": ["As cut, the slab has an electric field inside, from a polar cut or from charge that passes between its sides, and it wasn't relaxed. Another termination of this face needn't have one. Such a field tilts a slab's levels, and makes its energy depend on its thickness. So its figures are unreliable, and none is given as a value."], "on_the_method": {"known_error": "None applies, since it gives no value."}}, "run_times": {"this_property": ["The learned potential PET-OMat, first guess at the structure, which DFT may not use (6 atoms): 9 s on 4 vCPUs (Intel Xeon).", "The learned potential PET-OMat, screening and relaxations of candidate slabs, 6 runs (at most 128 atoms): from 61 s (1 face) to 2.6 min (12 faces) on 16 vCPUs, summing to 9.4 min.", "r²SCAN+rVV10 single point, 39 runs: from 6 s (12 atoms, 64 k-points) to 4.8 min (84 atoms, 36 k-points, cell with vacuum) on 16 vCPUs, summing to 38 min.", "r²SCAN+rVV10 single point, 7 runs: from 10 s (6 atoms, 96 k-points) to 16 s (12 atoms, 54 k-points) on 4 vCPUs (AMD EPYC), summing to 80 s.", "r²SCAN+rVV10 relaxation in a fixed cell, 6 runs (cell with vacuum): from 26 s (30 atoms, 6 k-points, 8 steps) to 64 s (48 atoms, 4 k-points, 8 steps) on 16 vCPUs (AMD EPYC), summing to 4.3 min.", "r²SCAN+rVV10 single point with band energies, 3 runs (cell with vacuum): from 68 s (42 atoms, 12 k-points, bands at 22 k-points) to 2.2 min (72 atoms, 9 k-points, bands at 20 k-points) on 16 vCPUs (AMD EPYC), summing to 4.7 min.", "r²SCAN+rVV10 single point with band energies, 2 runs (6 atoms, bands at 1 k-point): 8 s (48 k-points) and 10 s (4×4×4 k-mesh) on 4 vCPUs (AMD EPYC).", "HSE06 single point with band energies (6 atoms, 4×4×4 k-mesh, bands at 2 k-points): 15 s on 16 vCPUs (AMD EPYC).", "HSE06 single point, 3 runs (cell with vacuum): from 44 s (30 atoms, 4 k-points) to 87 s (48 atoms, 4 k-points) on 16 vCPUs (AMD EPYC), summing to 3.3 min.", "Together these used 16 vCPU-hours.", "These runs were for 12 cuts of its faces together."]}}